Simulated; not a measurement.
{"formula": "Hg3PaTe2Cl6", "space_group": "P2_1/c", "property": "electric field gradients and quadrupole couplings", "method": {"name": "r²SCAN+rVV10", "program": "dft", "known_error": "These runs use the DFT code's usual PAW data, as the ground state did."}, "notes": ["The gradients are for atoms at rest. Vzz is the tensor's principal value of largest size. A coupling is the size of eQVzz/h, for the isotope's tabulated quadrupole moment Q (Stone, IAEA, INDC(NDS)-0833, 2021). A site's number counts its element's sites in the structure's order.", "Spin–orbit coupling is left out, which can move the gradients at and beside Hg, Pa and Te. In our tests it moved some heavy elements' by next to nothing, and Bi's in Bi₂Se₃ by over half.", "The gradients are those of the magnetic state, whose order, uneven filling of the orbitals or slight distortion can give a site a gradient or an asymmetry that the structure's symmetry forbids. Where it makes a site's atoms differ, the largest is given. An NQR line leaves out the hyperfine field of that order, which would split it.", "The remaining notes are on the crystal's structure and ground state.", "Few compounds of Pa have been made, so a missing competing phase is likelier than usual.", "A partly filled 5f shell has several states in r²SCAN, and a calculation can end in one that is up to 0.1 eV per atom above the lowest, with another gap and another ranking of the magnetic orders.", "r²SCAN puts the filled 5f levels of protactinium too high and the empty ones too low, so the real gap may be much wider than r²SCAN's, as it was by 1.5 to 2 eV in our tests of three dioxides.", "With spin–orbit coupling a gap in r²SCAN+rVV10 is usually too narrow, so it needn't be nearer the real one than the gap without.", "r²SCAN+rVV10 can choose the wrong magnetic order, or give one to a crystal that really has none."], "caution": "The crystal's structure or ground state is in some doubt; see the notes after the results.", "structure": {"cell": {"a": 6.813, "b": 7.898, "c": 13.684, "beta": 91.76}, "sites": [["Hg", "2a", 0, 0, 0], ["Hg", "4e", -0.0016, 0.2055, 0.7375], ["Pa", "2d", 0.5, 0, 0.5], ["Te", "4e", 0.2072, 0.0328, 0.1699], ["Cl", "4e", 0.1763, 0.1588, 0.4396], ["Cl", "4e", 0.3358, 0.552, 0.1704], ["Cl", "4e", 0.3468, 0.7836, 0.9275]], "relaxed_in": "r²SCAN+rVV10", "starting_structure": "a guess, made by putting other elements into another crystal's structure, and relaxing or resizing it with learned potentials"}, "values": {"sites": {"Hg1": {"Vzz_1e21_V_per_m2": -56.0, "asymmetry": 0.04, "Vzz_axis": "towards a neighbouring Te", "isotope": "201Hg", "quadrupole_coupling_size_MHz": 524, "highest_NQR_line_MHz": 262}, "Hg2": {"Vzz_1e21_V_per_m2": -59.9, "asymmetry": 0.06, "Vzz_axis": "towards a neighbouring Te", "isotope": "201Hg", "quadrupole_coupling_size_MHz": 560, "highest_NQR_line_MHz": 280}, "Pa": {"Vzz_1e21_V_per_m2": null}, "Te": {"Vzz_1e21_V_per_m2": -17.5, "asymmetry": 0.22}, "Cl1": {"Vzz_1e21_V_per_m2": 3.61, "asymmetry": 0.74, "isotope": "35Cl", "quadrupole_coupling_size_MHz": 7.14, "highest_NQR_line_MHz": 3.88}, "Cl2": {"Vzz_1e21_V_per_m2": 3.31, "asymmetry": 0.63, "isotope": "35Cl", "quadrupole_coupling_size_MHz": 6.53, "highest_NQR_line_MHz": 3.47}, "Cl3": {"Vzz_1e21_V_per_m2": 3.16, "asymmetry": 0.41, "isotope": "35Cl", "quadrupole_coupling_size_MHz": 6.24, "highest_NQR_line_MHz": 3.2}}}, "ground_state": {"method": "r²SCAN+rVV10", "program": "dft", "energy_above_hull_meV_per_atom": 0, "magnetic_order": "ferromagnetic", "kind_of_order_is_decided_in_this_method": false}, "notes_on_the_results": {"notes": ["In 10²¹ V/m², Vzz comes out as +6.07 (asymmetry 0.11) at Pa. That isn't given as a value, since the f shell may be partly filled, and this calculation can't be relied on for which of its orbitals are filled.", "We haven't compared a gradient at Hg1 and Hg2 with measurement, so the known error doesn't cover it.", "The remaining notes are on the crystal's structure and ground state.", "The crystal's relaxation moved far from the starting structure.", "The ground state's moments on protactinium are the spins alone, without the orbital moments that spin–orbit coupling brings. The real moments on protactinium, and their order, may be quite different, or they may vanish.", "The magnetic order is undecided, since the lowest states are too close to rank with confidence.", "The ground state's band edges weren't searched for again with spin–orbit coupling, so its gap with that may be too wide."]}, "run_times": {"this_property": ["r²SCAN+rVV10 single point with electric field gradients (24 atoms, 48 k-points, spin-polarised): 2.6 min on 16 vCPUs (Intel Xeon)."]}}